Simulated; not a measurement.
{"material": "amorphous SiO₂/largely crystalline HfO₂ with an oxide layer of 75% Ge and 25% B", "family": "dipole layers between amorphous silica and largely crystalline hafnia", "design": {"dopant": "Ge", "codopant": "B", "share": 25}, "added_cations_1e14_per_cm2": {"B": 1.81, "Ge": 5.44}, "method": "Learned potentials made this structure. NEP89 quenched the two films, and PET-MAD relaxed them, and then, with every mass set to 25 u, melted the middle of the stack at 5000 K, held it at 3200 K for 4.5 ps, cooled it to 1400 K in 9 ps and then to 100 K, and relaxed it. r²SCAN at 500 eV (PAW, Γ point, dipole correction) then relaxed it for up to 12 steps, towards 0.12 eV/Å. Atoms tagged 0 stayed where the potentials put them, and those tagged 2 moved as one body. The undoped stacks' and crystalline oxides' values were calculated beforehand in the DFT code, with the same PAW files. A threshold shift is the vacuum step of a blank, which is the same stack with a layer of HfO₂, less this stack's.", "check_against_measurements": "This method missed its check: for six elements, differences between mean shifts were 0.32 V off, where 0.25 was allowed and predicting no change gives 0.44. That supports a large change's direction, and not its size. The other quantities are unchecked. No measured shift was compared for B. No measured shift was compared for Ge.", "limits": "There is no silicon channel, gate metal or fixed charge, and the layer was put at the interface by hand. The potentials have no explicit long-range electrostatics. PET-MAD's energies favour large dipoles more than r²SCAN's do, so it probably exaggerates differences between layers. The slab's free faces can set its gap. The melt's height is fixed by an assumed volume for each oxide, which the added thickness mostly repeats.", "note": "This is one small glass. Its step scatters from glass to glass by 0.6 to 1.2 V, depending on the layer, so only the mean of many is a prediction. A state's shares are as the DFT code divides it among the atoms, and another division would give other shares.", "zero_of_the_shifts": "The blank only adds HfO₂ to HfO₂, which should shift nothing, yet its vacuum step lies 0.26 ± 0.05 V from that of the stack with no layer, for an unknown cause. So the zero of these shifts is unsure by about that much, and those from the blank were mostly more negative than the measured ones. This layer's mean shift is negative from the blank and positive from the stack with no layer, so the calculation doesn't show which way it moves a threshold.", "threshold_shift_of_all_cells_V": {"mean": -0.161, "standard_error": 0.087, "cells": 124, "mean_from_the_stack_with_no_layer": 0.099}, "r2SCAN": {"vacuum_step_hafnia_less_silica_eV": -2.463, "slab_gap_eV": 3.428, "highest_filled_state_shares": {"Si": 0.04, "O": 0.96, "Hf": 0.0, "Ge": 0.0, "B": 0.0}, "lowest_empty_state_shares": {"Si": 0.0, "O": 0.41, "Hf": 0.56, "Ge": 0.03, "B": 0.0}, "threshold_shift_V": 0.668, "largest_force_left_eV_per_angstrom": 0.106, "dopants": {"B": {"effective_coordination_number": 2.96, "oxygen_bond_angstrom": 1.371, "share_of_its_oxygens_on_Si": 0.17, "share_of_its_oxygens_on_Hf": 0.5}, "Ge": {"effective_coordination_number": 4.13, "oxygen_bond_angstrom": 1.773, "share_of_its_oxygens_on_Si": 0.22, "share_of_its_oxygens_on_Hf": 0.65}}, "Si_O_Si_bridges": 44, "oxygens_on_one_Si": 8, "O_O_bonds": 0}, "structure_from_the_learned_potentials": {"cell_angstrom": [10.5, 10.5, 29.0], "elements": "Si O O Si O O Si O O O O O O O O O O O Si Si O Si O O O O Si Si O O Si O O Si Si O Si O Si Si O O O O Si Si O O O O O O O Si Si O O O Si Si Si O O Si O O O Si O O O Si O O O O Hf O O O O Hf O O O O Hf O O O O O O Hf O Hf O O Hf O O O O Hf Hf Hf Hf Hf O Hf Hf Hf Hf O Hf Hf Hf O Hf O O O O Hf O Hf O O O O O O O O O O Hf O O Hf O Hf O O O O O Ge B O O O O O Ge Ge Ge O O O O O Ge Ge B O O", "tags": "00100110100011011001000010011011101100100111100001101101110010010111010111121121111211222212122221221222112121112122112211122111221212221122211211111111111111111111111", "positions_angstrom": [[9.808, 4.388, 6.081], [6.827, 3.411, 7.875], [7.967, 6.892, 12.32], [0.954, 9.727, 6.529], [6.502, 7.398, 5.533], [3.921, 8.343, 9.696], [2.935, 4.43, 9.154], [2.878, 5.903, 8.437], [8.15, 7.335, 9.851], [0.759, 0.532, 5.543], [5.803, 4.938, 6.085], [9.678, 7.114, 7.537], [4.374, 5.844, 14.309], [4.71, 1.695, 11.361], [9.866, 4.404, 7.696], [2.057, 7.502, 11.123], [9.47, 0.493, 12.485], [4.779, 7.23, 7.37], [6.358, 0.833, 6.517], [8.518, 0.36, 11.194], [8.28, 4.0, 5.687], [10.03, 7.358, 5.974], [0.396, 3.266, 5.589], [7.738, 0.859, 7.416], [5.17, 5.823, 9.388], [0.888, 8.255, 5.848], [6.811, 3.658, 6.279], [8.469, 7.986, 11.261], [3.289, 9.953, 11.567], [4.859, 0.7, 7.233], [0.205, 4.4, 9.097], [4.386, 7.635, 12.296], [3.945, 8.411, 14.767], [3.263, 0.778, 7.667], [5.749, 4.28, 9.048], [2.548, 4.231, 10.765], [3.914, 7.117, 8.713], [10.159, 9.804, 7.551], [6.151, 2.437, 11.49], [6.037, 6.415, 6.728], [4.265, 3.652, 8.694], [0.941, 3.396, 12.861], [6.251, 3.695, 10.479], [1.602, 3.879, 8.455], [3.393, 8.381, 11.258], [0.844, 1.93, 6.394], [7.196, 6.24, 7.887], [6.655, 10.052, 5.536], [10.175, 5.834, 5.407], [0.263, 5.828, 9.998], [6.362, 2.899, 13.048], [2.39, 1.992, 6.957], [10.078, 8.122, 11.233], [3.372, 0.927, 10.869], [7.415, 8.677, 5.93], [7.764, 9.409, 11.391], [0.044, 3.328, 10.347], [3.296, 0.81, 9.267], [9.21, 0.554, 8.063], [8.287, 7.394, 8.305], [1.376, 3.177, 11.322], [6.299, 2.237, 5.672], [8.869, 8.301, 5.286], [0.59, 6.852, 11.258], [10.222, 1.77, 7.593], [7.206, 5.207, 14.241], [7.338, 1.442, 11.129], [4.74, 7.37, 13.856], [7.6, 8.695, 7.572], [9.16, 0.398, 9.68], [2.43, 9.941, 7.197], [7.642, 6.713, 13.889], [3.036, 2.936, 19.926], [9.25, 3.399, 13.657], [5.859, 5.549, 19.815], [6.258, 9.114, 23.703], [9.797, 0.09, 14.5], [2.784, 5.295, 16.775], [2.76, 9.116, 23.705], [9.842, 2.596, 19.708], [6.603, 9.443, 16.668], [7.89, 6.431, 19.23], [7.562, 6.121, 17.271], [4.504, 6.711, 21.701], [0.736, 8.285, 18.382], [7.119, 1.212, 17.78], [4.503, 2.713, 23.277], [9.756, 6.675, 23.662], [1.006, 9.436, 21.892], [2.756, 3.862, 23.714], [8.793, 0.061, 19.308], [6.254, 1.42, 23.648], [3.649, 3.243, 15.119], [2.757, 0.051, 22.171], [0.999, 1.465, 21.692], [6.258, 0.051, 22.175], [4.502, 1.46, 21.691], [7.866, 0.786, 14.786], [9.758, 0.055, 22.178], [9.758, 9.118, 23.709], [2.677, 8.095, 20.077], [4.507, 9.434, 21.886], [8.007, 1.464, 21.695], [4.508, 7.967, 23.281], [1.207, 2.033, 19.446], [7.926, 2.104, 19.525], [1.004, 2.713, 23.282], [3.16, 1.808, 16.402], [6.251, 3.862, 23.704], [1.079, 6.603, 19.467], [4.449, 4.095, 19.103], [4.536, 9.248, 16.422], [8.009, 7.967, 23.282], [5.24, 4.734, 17.07], [6.255, 5.302, 22.181], [2.755, 5.302, 22.187], [4.451, 7.235, 19.629], [9.741, 5.882, 20.0], [1.007, 7.969, 23.287], [9.754, 1.423, 23.652], [8.943, 7.128, 14.745], [4.372, 2.353, 17.857], [3.849, 7.805, 17.744], [9.756, 5.305, 22.188], [8.01, 6.713, 21.7], [2.45, 9.475, 18.619], [9.678, 10.044, 16.509], [5.875, 2.885, 19.863], [8.007, 4.187, 21.895], [8.011, 9.436, 21.889], [3.028, 5.595, 19.798], [2.757, 6.674, 23.658], [0.335, 1.794, 14.543], [2.752, 1.42, 23.643], [1.006, 4.189, 21.9], [6.26, 6.672, 23.652], [7.022, 9.608, 18.679], [1.685, 2.365, 17.544], [4.502, 4.184, 21.889], [8.005, 2.716, 23.282], [9.754, 3.864, 23.714], [4.607, 1.253, 19.601], [5.034, 0.732, 15.749], [1.002, 6.716, 21.704], [6.356, 7.95, 19.593], [0.752, 0.154, 18.776], [7.818, 3.939, 18.532], [9.907, 9.586, 18.162], [1.498, 5.798, 16.624], [2.781, 10.269, 16.71], [0.384, 8.923, 14.147], [2.78, 0.387, 20.057], [6.321, 7.614, 14.178], [6.394, 0.379, 20.153], [6.774, 0.737, 16.107], [7.588, 3.508, 14.103], [7.063, 4.471, 17.046], [1.129, 6.357, 15.438], [2.033, 1.704, 11.304], [0.762, 5.688, 17.751], [7.239, 3.178, 15.831], [4.698, 10.002, 18.53], [0.143, 7.215, 14.271], [4.03, 4.825, 15.656], [0.014, 2.823, 13.696], [8.634, 8.242, 18.567], [0.449, 6.281, 12.787]]}, "structure_after_r2SCAN": {"cell_angstrom": [10.5, 10.5, 29.0], "elements": "Si O O Si O O Si O O O O O O O O O O O Si Si O Si O O O O Si Si O O Si O O Si Si O Si O Si Si O O O O Si Si O O O O O O O Si Si O O O Si Si Si O O Si O O O Si O O O Si O O O O Hf O O O O Hf O O O O Hf O O O O O O Hf O Hf O O Hf O O O O Hf Hf Hf Hf Hf O Hf Hf Hf Hf O Hf Hf Hf O Hf O O O O Hf O Hf O O O O O O O O O O Hf O O Hf O Hf O O O O O Ge B O O O O O Ge Ge Ge O O O O O Ge Ge B O O", "tags": "00100110100011011001000010011011101100100111100001101101110010010111010111121121111211222212122221221222112121112122112211122111221212221122211211111111111111111111111", "positions_angstrom": [[9.808, 4.388, 6.081], [6.827, 3.411, 7.875], [8.135, 6.926, 12.321], [0.954, 9.727, 6.529], [6.502, 7.398, 5.533], [3.866, 8.426, 9.58], [2.934, 4.431, 9.138], [2.878, 5.903, 8.437], [8.126, 7.377, 9.852], [0.759, 0.532, 5.543], [5.803, 4.938, 6.085], [9.678, 7.114, 7.537], [4.23, 6.03, 14.024], [4.555, 1.823, 11.356], [9.866, 4.404, 7.696], [2.123, 7.516, 11.123], [9.326, 0.781, 12.392], [4.779, 7.23, 7.37], [6.358, 0.833, 6.517], [8.392, 0.429, 11.13], [8.28, 4.0, 5.687], [10.03, 7.358, 5.974], [0.396, 3.266, 5.589], [7.738, 0.859, 7.416], [5.156, 5.847, 9.387], [0.888, 8.255, 5.848], [6.811, 3.658, 6.279], [8.539, 8.028, 11.235], [3.235, 10.005, 11.534], [4.859, 0.7, 7.233], [0.212, 4.436, 9.072], [4.559, 7.762, 12.057], [3.945, 8.612, 14.426], [3.263, 0.778, 7.667], [5.742, 4.3, 9.02], [2.541, 4.238, 10.744], [3.914, 7.117, 8.713], [10.159, 9.804, 7.551], [6.032, 2.481, 11.436], [6.037, 6.415, 6.728], [4.265, 3.652, 8.694], [0.906, 3.529, 12.796], [6.255, 3.728, 10.442], [1.601, 3.876, 8.446], [3.42, 8.458, 11.156], [0.844, 1.93, 6.394], [7.196, 6.24, 7.887], [6.655, 10.052, 5.536], [10.175, 5.834, 5.407], [0.304, 5.875, 9.948], [6.263, 2.992, 12.957], [2.39, 1.992, 6.957], [10.142, 8.209, 11.092], [3.275, 0.984, 10.854], [7.415, 8.677, 5.93], [7.816, 9.431, 11.464], [0.001, 3.388, 10.322], [3.256, 0.85, 9.261], [9.21, 0.554, 8.063], [8.287, 7.394, 8.305], [1.338, 3.226, 11.274], [6.299, 2.237, 5.672], [8.869, 8.301, 5.286], [0.629, 6.921, 11.181], [10.222, 1.77, 7.593], [7.149, 5.182, 14.11], [7.099, 1.361, 11.036], [4.793, 7.51, 13.639], [7.6, 8.695, 7.572], [9.103, 0.42, 9.671], [2.43, 9.941, 7.197], [7.654, 6.677, 13.84], [2.388, 3.396, 19.456], [9.224, 3.44, 13.609], [5.149, 5.996, 19.3], [5.619, 9.606, 23.268], [9.561, 0.328, 14.339], [2.652, 5.474, 16.668], [2.121, 9.609, 23.27], [9.216, 2.996, 19.306], [6.1, 9.824, 16.314], [7.262, 6.815, 18.836], [7.051, 6.548, 16.852], [3.866, 7.203, 21.266], [0.133, 8.677, 17.967], [6.528, 1.576, 17.441], [3.864, 3.205, 22.842], [9.117, 7.167, 23.227], [0.368, 9.928, 21.457], [2.118, 4.354, 23.279], [8.207, 0.458, 19.026], [5.615, 1.912, 23.213], [3.011, 3.59, 14.676], [2.118, 0.543, 21.736], [0.36, 1.957, 21.257], [5.62, 0.544, 21.74], [3.864, 1.953, 21.256], [7.572, 1.275, 14.531], [9.119, 0.547, 21.743], [9.119, 9.611, 23.274], [2.052, 8.555, 19.666], [3.869, 9.926, 21.451], [7.368, 1.956, 21.26], [3.869, 8.459, 22.846], [0.575, 2.463, 19.007], [7.286, 2.568, 19.14], [0.365, 3.205, 22.847], [2.274, 2.186, 15.89], [5.612, 4.354, 23.27], [0.491, 7.046, 19.091], [3.73, 4.554, 18.53], [4.017, 9.704, 16.019], [7.37, 8.46, 22.847], [4.964, 4.789, 16.591], [5.616, 5.794, 21.746], [2.116, 5.795, 21.752], [3.841, 7.689, 19.206], [9.141, 6.331, 19.577], [0.368, 8.461, 22.852], [9.116, 1.915, 23.217], [8.949, 6.977, 14.775], [3.556, 2.671, 17.363], [3.224, 8.242, 17.331], [9.118, 5.797, 21.753], [7.371, 7.205, 21.265], [1.856, 9.892, 18.185], [9.076, 10.38, 16.23], [5.202, 3.346, 19.291], [7.368, 4.679, 21.46], [7.372, 9.928, 21.454], [2.398, 6.052, 19.449], [2.118, 7.166, 23.223], [0.398, 1.894, 14.466], [2.114, 1.912, 23.208], [0.367, 4.681, 21.465], [5.621, 7.164, 23.217], [6.43, 10.027, 18.345], [0.913, 2.841, 17.091], [3.863, 4.676, 21.454], [7.366, 3.208, 22.847], [9.115, 4.356, 23.279], [3.966, 1.72, 19.118], [4.591, 1.114, 15.295], [0.364, 7.208, 21.269], [5.743, 8.373, 19.223], [0.153, 0.561, 18.366], [7.291, 4.505, 18.315], [9.298, 9.957, 17.892], [1.402, 6.096, 16.43], [2.197, 10.648, 16.232], [0.015, 9.105, 14.032], [2.156, 0.841, 19.611], [6.356, 7.633, 14.046], [5.758, 0.859, 19.74], [6.303, 1.094, 15.742], [7.543, 3.417, 14.043], [6.757, 4.843, 16.667], [1.291, 6.722, 15.227], [1.908, 1.718, 11.285], [0.493, 6.02, 17.409], [7.225, 3.387, 15.792], [4.098, 10.397, 18.124], [0.046, 7.364, 14.16], [3.738, 5.0, 15.292], [-0.007, 2.941, 13.61], [8.031, 8.643, 18.247], [0.424, 6.409, 12.72]]}, "run_times": ["melt and quench of 2 cells with the learned potential PET-MAD, 64 runs (167 atoms): 2,628 to 5,734 s each on 4 vCPUs (AMD EPYC, Intel Xeon).", "r²SCAN relaxation, 127 runs (167 atoms): 89 to 947 s each on 16 vCPUs (AMD EPYC, Intel Xeon).", "HSE06 single point, 4 runs (167 atoms): 550 to 1,149 s each on 16 vCPUs (AMD EPYC, Intel Xeon)."]}